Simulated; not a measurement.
{"material": "monolayer WS₂ on Ir(100)", "family": "contacts to monolayer semiconductors", "design": {"channel": "WS2", "contact": "Ir", "face": "(100)"}, "system": "monolayer WS₂ on Ir(100)", "channel": "WS₂", "contact": "Ir", "contact_structure": "fcc", "contact_face": "(100)", "method": "One unstrained sheet on a slab of the contact, relaxed in r²SCAN+rVV10 by our DFT code, with 0.1 eV of Gaussian smearing, from a structure that the learned potential PET-MAD had chosen and relaxed. The free sheet's HSE06 band edges, with spin–orbit shifts from r²SCAN in VASP, are placed by the electrostatic potential at the sheet's innermost atoms. The values are the cells' weighted mean.", "check_against_measurements": {"summary": "Against published spectra of 18 monolayers on clean conductors (such as those of Bruix et al.), hole barriers were 0.20 eV off (root mean square, and 0.64 at worst), and the change from one channel to another 0.13 eV off, while three monolayer transistors' electron barriers (Xing et al. and Liu et al.) were 0.16 to 0.63 eV under the calculated ones. The change from one contact to another is much less sure: in those spectra it was 0.23 eV off, no better than predicting no change (0.20), and in devices, mostly of thicker flakes that were calculated as one sheet, it was 0.34 eV off against 0.42, a gain that rests on one laboratory's series, with only 5 of 14 large calculated changes measured at half their size or more. One more measured contact gave no result, as its relaxation didn't settle. A later comparison, with one spectrum each of MoSSe, WSSe, PtTe₂, phosphorene, arsenene and PbI₂ (such as that of Sakano et al.), was worse: their hole barriers were 0.38 eV off (0.73 for phosphorene), and a change of channel 0.41 eV, against 0.73 for predicting none. Beyond those, only the dichalcogenides of Mo and W, PtSe₂, InSe and GaSe were compared. The other properties, the metallic compounds and most of the other contacts weren't.", "properties": {"electron barrier": {"bar": "missed, with an error of 0.23 eV in a change of contact in spectra, against 0.20 for predicting no change, though it met the bar in devices and, over all the spectra, for a change of channel", "least_change_taken_as_resolved": "0.45 eV"}, "hole barrier": {"bar": "missed, with an error of 0.23 eV in a change of contact in spectra, against 0.20 for predicting no change, though it met the bar in devices and, over all the spectra, for a change of channel", "least_change_taken_as_resolved": "0.45 eV"}}, "failed": {"a barrier's change between two contacts, against spectra": "an error in a change of 0.23 eV, against a bar of 0.40 and 0.20 for predicting no change, though it beat that against devices"}}, "limits": "This is an ideal, clean and static contact to an undoped sheet, unlike a metal that is evaporated straight onto one. The free sheet's edges are moved rigidly, which leaves out the contact's screening of the gap and the mixing of their states. Barriers read from transistors can be far lower. Only pure Fe, Co and Ni have spin, and no charge density wave is looked for, though a contact's free top layer can relax into one. The sheet can shift one thin slab's work function by up to about 0.3 eV.", "caution": "Some of these results are doubtful; see the notes after them.", "definitions": "The electron barrier is the sheet's conduction edge less the Fermi level, and the hole barrier the Fermi level less its valence edge. The spacing is between the two facing planes of atoms. The work of separation parts the two without letting either relax.", "free_sheet": {"structure": "2H", "lattice_A": [3.17, 3.17], "ionisation_energy_eV": 5.89, "electron_affinity_eV": 3.823}, "values": {"electron_barrier_eV": 0.935, "hole_barrier_eV": 1.132, "work_function_of_slab_underside_eV": 5.758, "vacuum_level_change_on_adding_sheet_eV": -1.049, "rigid_work_of_separation_J_per_m2": 1.638, "spacing_between_outer_planes_A": 2.259}, "cells": [{"contact_thickness": "5 planes", "contact_strains": [0.0127, -0.0256], "area_A2": 43.5, "weight": 0.5, "values": {"electron_barrier_eV": 0.944, "hole_barrier_eV": 1.122, "work_function_of_slab_underside_eV": 5.775, "vacuum_level_change_on_adding_sheet_eV": -1.058, "rigid_work_of_separation_J_per_m2": 1.656, "spacing_between_outer_planes_A": 2.258}, "largest_force_eV_per_A": 0.009, "structure_from_learned_potential": {"cell_A": [[0.0, 5.49, 0.0], [-7.924, -2.745, 0.0], [0.0, 0.0, 27.044]], "symbols": ["W", "S", "S", "W", "S", "S", "W", "S", "S", "W", "S", "S", "W", "S", "S", "Ir", "Ir", "Ir", "Ir", "Ir", "Ir", "Ir", "Ir", "Ir", "Ir", "Ir", "Ir", "Ir", "Ir", "Ir", "Ir", "Ir", "Ir", "Ir", "Ir", "Ir", "Ir", "Ir", "Ir", "Ir", "Ir", "Ir", "Ir", "Ir", "Ir"], "positions_A": [[-10.633, 3.719, 18.461], [-10.631, 5.548, 20.035], [-10.627, 5.556, 16.922], [-7.456, 3.723, 18.475], [-7.467, 5.555, 20.042], [-7.495, 5.55, 16.922], [-9.051, 6.483, 18.48], [-9.049, 8.314, 20.038], [-9.015, 8.278, 16.882], [-4.288, 3.736, 18.48], [-4.289, 5.567, 20.04], [-4.339, 5.537, 16.892], [-5.885, 6.471, 18.48], [-5.874, 8.304, 20.044], [-5.837, 8.292, 16.918], [-0.024, -0.002, 14.6], [-2.639, -0.003, 14.555], [-5.254, -0.001, 14.619], [0.022, 2.746, 14.657], [-2.644, 2.749, 14.654], [-5.308, 2.745, 14.655], [-6.603, 1.372, 12.744], [-1.321, 4.117, 12.744], [-3.962, 4.117, 12.744], [-6.603, -1.372, 12.744], [-1.321, 1.372, 12.744], [-3.962, 1.372, 12.744], [-5.283, 0.0, 10.79], [0.0, 2.745, 10.79], [-2.641, 2.745, 10.79], [-5.283, 2.745, 10.79], [0.0, 0.0, 10.79], [-2.641, 0.0, 10.79], [-3.962, -1.372, 8.841], [-6.603, -1.372, 8.841], [-1.321, 1.372, 8.841], [-3.962, 1.372, 8.841], [-6.603, 1.372, 8.841], [-1.321, 4.117, 8.841], [-2.641, 2.745, 7.0], [-5.283, 2.745, 7.0], [0.0, 0.0, 7.0], [-2.641, 0.0, 7.0], [-5.283, 0.0, 7.0], [0.0, 2.745, 7.0]]}, "structure_after_dft": {"cell_A": [[0.0, 5.49, 0.0], [-7.924, -2.745, 0.0], [0.0, 0.0, 27.044]], "symbols": ["W", "S", "S", "W", "S", "S", "W", "S", "S", "W", "S", "S", "W", "S", "S", "Ir", "Ir", "Ir", "Ir", "Ir", "Ir", "Ir", "Ir", "Ir", "Ir", "Ir", "Ir", "Ir", "Ir", "Ir", "Ir", "Ir", "Ir", "Ir", "Ir", "Ir", "Ir", "Ir", "Ir", "Ir", "Ir", "Ir", "Ir", "Ir", "Ir"], "positions_A": [[-10.631, 3.719, 18.442], [-10.627, 5.551, 20.013], [-10.624, 5.565, 16.904], [-7.452, 3.728, 18.457], [-7.467, 5.56, 20.022], [-7.498, 5.557, 16.895], [-9.045, 6.496, 18.468], [-9.045, 8.323, 20.018], [-9.01, 8.28, 16.836], [-4.287, 3.748, 18.47], [-4.29, 5.577, 20.022], [-4.34, 5.541, 16.851], [-5.884, 6.478, 18.464], [-5.869, 8.311, 20.024], [-5.828, 8.298, 16.888], [-0.027, -0.012, 14.591], [-2.637, -0.014, 14.556], [-5.252, -0.012, 14.605], [0.022, 2.734, 14.649], [-2.644, 2.738, 14.659], [-5.309, 2.736, 14.642], [-6.603, 1.372, 12.739], [-1.321, 4.117, 12.739], [-3.962, 4.117, 12.739], [-6.603, -1.372, 12.739], [-1.321, 1.372, 12.739], [-3.962, 1.372, 12.739], [-5.283, 0.0, 10.808], [0.0, 2.745, 10.808], [-2.641, 2.745, 10.808], [-5.283, 2.745, 10.808], [0.0, 0.0, 10.808], [-2.641, 0.0, 10.808], [-3.962, -1.372, 8.849], [-6.603, -1.372, 8.849], [-1.321, 1.372, 8.849], [-3.962, 1.372, 8.849], [-6.603, 1.372, 8.849], [-1.321, 4.117, 8.849], [-2.641, 2.745, 7.023], [-5.283, 2.745, 7.023], [0.0, 0.0, 7.023], [-2.641, 0.0, 7.023], [-5.283, 0.0, 7.023], [0.0, 2.745, 7.023]]}}, {"contact_thickness": "6 planes", "contact_strains": [0.0127, -0.0256], "area_A2": 43.5, "weight": 0.5, "values": {"electron_barrier_eV": 0.925, "hole_barrier_eV": 1.141, "work_function_of_slab_underside_eV": 5.74, "vacuum_level_change_on_adding_sheet_eV": -1.039, "rigid_work_of_separation_J_per_m2": 1.619, "spacing_between_outer_planes_A": 2.26}, "largest_force_eV_per_A": 0.011, "structure_from_learned_potential": {"cell_A": [[0.0, 5.49, 0.0], [-7.924, -2.745, 0.0], [0.0, 0.0, 28.984]], "symbols": ["W", "S", "S", "W", "S", "S", "W", "S", "S", "W", "S", "S", "W", "S", "S", "Ir", "Ir", "Ir", "Ir", "Ir", "Ir", "Ir", "Ir", "Ir", "Ir", "Ir", "Ir", "Ir", "Ir", "Ir", "Ir", "Ir", "Ir", "Ir", "Ir", "Ir", "Ir", "Ir", "Ir", "Ir", "Ir", "Ir", "Ir", "Ir", "Ir", "Ir", "Ir", "Ir", "Ir", "Ir", "Ir"], "positions_A": [[-10.634, 3.718, 20.401], [-10.632, 5.548, 21.974], [-10.628, 5.556, 18.861], [-7.457, 3.723, 20.415], [-7.468, 5.555, 21.982], [-7.496, 5.55, 18.862], [-9.051, 6.483, 20.419], [-9.05, 8.313, 21.977], [-9.016, 8.278, 18.822], [-4.289, 3.736, 20.42], [-4.29, 5.567, 21.979], [-4.34, 5.537, 18.832], [-5.886, 6.471, 20.42], [-5.875, 8.304, 21.984], [-5.838, 8.292, 18.858], [-0.024, -0.002, 16.54], [-2.639, -0.003, 16.494], [-5.253, -0.001, 16.558], [0.021, 2.746, 16.595], [-2.644, 2.748, 16.592], [-5.309, 2.745, 16.593], [-6.603, 1.372, 14.682], [-1.321, 4.117, 14.682], [-3.962, 4.117, 14.682], [-6.603, -1.372, 14.682], [-1.321, 1.372, 14.682], [-3.962, 1.372, 14.682], [-5.283, 0.0, 12.74], [0.0, 2.745, 12.74], [-2.641, 2.745, 12.74], [-5.283, 2.745, 12.74], [0.0, 0.0, 12.74], [-2.641, 0.0, 12.74], [-3.962, -1.372, 10.784], [-6.603, -1.372, 10.784], [-1.321, 1.372, 10.784], [-3.962, 1.372, 10.784], [-6.603, 1.372, 10.784], [-1.321, 4.117, 10.784], [-2.641, 2.745, 8.842], [-5.283, 2.745, 8.842], [0.0, 0.0, 8.842], [-2.641, 0.0, 8.842], [-5.283, 0.0, 8.842], [0.0, 2.745, 8.842], [-1.321, 1.372, 7.0], [-3.962, 1.372, 7.0], [-6.603, 1.372, 7.0], [-1.321, 4.117, 7.0], [-3.962, -1.372, 7.0], [-6.603, -1.372, 7.0]]}, "structure_after_dft": {"cell_A": [[0.0, 5.49, 0.0], [-7.924, -2.745, 0.0], [0.0, 0.0, 28.984]], "symbols": ["W", "S", "S", "W", "S", "S", "W", "S", "S", "W", "S", "S", "W", "S", "S", "Ir", "Ir", "Ir", "Ir", "Ir", "Ir", "Ir", "Ir", "Ir", "Ir", "Ir", "Ir", "Ir", "Ir", "Ir", "Ir", "Ir", "Ir", "Ir", "Ir", "Ir", "Ir", "Ir", "Ir", "Ir", "Ir", "Ir", "Ir", "Ir", "Ir", "Ir", "Ir", "Ir", "Ir", "Ir", "Ir"], "positions_A": [[-10.632, 3.719, 20.375], [-10.628, 5.549, 21.948], [-10.625, 5.563, 18.838], [-7.452, 3.728, 20.393], [-7.468, 5.56, 21.958], [-7.498, 5.555, 18.83], [-9.046, 6.495, 20.403], [-9.046, 8.323, 21.952], [-9.009, 8.278, 18.77], [-4.288, 3.748, 20.405], [-4.29, 5.577, 21.956], [-4.342, 5.538, 18.786], [-5.884, 6.478, 20.4], [-5.87, 8.311, 21.96], [-5.828, 8.297, 18.823], [-0.026, -0.013, 16.527], [-2.637, -0.014, 16.495], [-5.253, -0.01, 16.538], [0.019, 2.737, 16.578], [-2.644, 2.739, 16.589], [-5.306, 2.734, 16.572], [-6.603, 1.372, 14.67], [-1.321, 4.117, 14.67], [-3.962, 4.117, 14.67], [-6.603, -1.372, 14.67], [-1.321, 1.372, 14.67], [-3.962, 1.372, 14.67], [-5.283, 0.0, 12.746], [0.0, 2.745, 12.746], [-2.641, 2.745, 12.746], [-5.283, 2.745, 12.746], [0.0, 0.0, 12.746], [-2.641, 0.0, 12.746], [-3.962, -1.372, 10.804], [-6.603, -1.372, 10.804], [-1.321, 1.372, 10.804], [-3.962, 1.372, 10.804], [-6.603, 1.372, 10.804], [-1.321, 4.117, 10.804], [-2.641, 2.745, 8.863], [-5.283, 2.745, 8.863], [0.0, 0.0, 8.863], [-2.641, 0.0, 8.863], [-5.283, 0.0, 8.863], [0.0, 2.745, 8.863], [-1.321, 1.372, 7.032], [-3.962, 1.372, 7.032], [-6.603, 1.372, 7.032], [-1.321, 4.117, 7.032], [-3.962, -1.372, 7.032], [-6.603, -1.372, 7.032]]}}], "notes_on_the_results": {"notes": ["the sheet is chemically bound, by over 1 J/m², so mixed states may lie in its gap, and the barriers only say where the free sheet's edges would lie"]}, "run_times": ["starting structure from the learned potential PET-MAD, 2 runs (45 to 51 atoms): 54 to 63 s each on 16 vCPUs (AMD EPYC).", "r²SCAN+rVV10 relaxation in our DFT code, 2 runs (45 to 51 atoms): 116 to 135 s each on 16 vCPUs (AMD EPYC).", "r²SCAN+rVV10 single point in our DFT code, 2 runs (45 to 51 atoms): 102 to 146 s each on 16 vCPUs (AMD EPYC).", "r²SCAN+rVV10 single points on the whole and its two parts in our DFT code (45 atoms): 99 s on 16 vCPUs (AMD EPYC).", "r²SCAN+rVV10 single points on the whole and its two parts in our DFT code (51 atoms): 56 s on 16 vCPUs (AMD EPYC)."]}